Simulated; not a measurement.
{"formula": "La4CuNiO8", "space_group": "C2/m", "property": "orbital make-up of the electronic states", "method": {"name": "r²SCAN+U (U = 3 eV on Cu and 2.4 eV on Ni), with Löwdin's projections of the states", "program": "our DFT code", "known_error": "In our tests on eleven compounds of Cr to Ni, VASP's U, which acts on other orbitals than our DFT code's, gave the d states 1 to 9 points more of the valence edge, in one made the lowest empty state another band's, and moved the d states' centre up by up to 0.4 eV and the anion's p down by up to 0.6 in the five where those were compared, while another choice of orbitals often changes a share by 10 to 60% of itself."}, "notes": ["Our DFT code projects the states on free atoms' orbitals, made orthogonal by Löwdin's method, and our own script averages over energy, so counts and shares are approximate.", "A shell's centre is the mean energy of the middle 80% of its filled states, over all its element's atoms, and its marks are the means around their 10% and 90% points. Its count includes its share of the bonds, so a formally empty shell has one too.", "What a shell has below the lowest energy that is counted, as in the 2s bands of N, O and F, is left out, so its count can be short.", "Energies are from the valence-band top, and states are counted down to −12 eV. A shell may have gaps between its marks, so its centre is a mean and needn't be a level. Weight in a distant band can pull a mark far out, and the centre too.", "The U lowers the filled states of the shell that it acts on and raises the empty ones, so these figures depend on its size.", "The shares of the highest filled and the lowest empty state are means over any states that are degenerate with them. Those within 0.3 eV can differ, since a flatter band nearby can outweigh that state.", "The rest of the states lies in shells that aren't named, such as most elements' outer s, or in no orbital, as between the atoms. Most metals' empty p shells aren't projected on, so their neighbours' counts and shares take in part of that weight.", "The d shell of La is wide enough to take in part of the neighbours' states, so its weight in the filled states can be too high.", "The f shell of La is empty in the free atom, so its count is mixed in from other states, and its weight in the filled states depends much on the projection.", "r²SCAN puts the empty f levels of La too low, so their share of the lowest empty states can be too high.", "The remaining notes are on the crystal's structure and ground state.", "In our tests on ten oxides and oxychlorides of divalent Cu, the gap in r²SCAN with a U missed measured ones by 0.4 eV on average, and was from 1.0 too narrow to 0.4 too wide.", "r²SCAN+U can choose the wrong magnetic order, or give one to a crystal that really has none.", "Where Cu is beyond divalent, the gap and the moments can be false: r²SCAN with a U gave both to LaCuO₃, whose films are paramagnetic metals (Wang et al., arXiv:2504.07369, 2025)."], "caution": "The crystal's structure or ground state is in some doubt; see the notes after the results.", "structure": {"cell": {"a": 13.375, "b": 3.851, "c": 7.687, "beta": 106.27}, "sites": [["La", "4i", 0.3591, 0, 0.6819], ["La", "4i", 0.3662, 0, 0.1879], ["Cu", "2a", 0, 0, 0], ["Ni", "2c", 0, 0, 0.5], ["O", "2b", 0, 0.5, 0], ["O", "2d", 0, 0.5, 0.5], ["O", "4i", 0.0075, 0, 0.7577], ["O", "4i", 0.1737, 0, 0.5742], ["O", "4i", 0.1886, 0, 0.1172]], "relaxed_in": "r²SCAN+U (U = 3 eV on Cu and 2.4 eV on Ni)", "starting_structure": "a calculated one from the Alexandria database"}, "values": {"filled_shells": {"La 5d": {"electrons_per_atom": 1.2, "centre_eV": -3.22, "lower_mark_eV": -5.0, "upper_mark_eV": -1.7}, "La 4f": {"electrons_per_atom": 0.2, "centre_eV": -2.34, "lower_mark_eV": -4.3, "upper_mark_eV": -1.2}, "Cu 3d": {"electrons_per_atom": 9.2, "centre_eV": -3.56, "lower_mark_eV": -5.7, "upper_mark_eV": -1.2}, "Ni 3d": {"electrons_per_atom": 8.2, "centre_eV": -2.94, "lower_mark_eV": -5.4, "upper_mark_eV": -0.9}, "O 2p": {"electrons_per_atom": 4.9, "centre_eV": -2.81, "lower_mark_eV": -5.1, "upper_mark_eV": -1.2}}, "shares_within_0.3_eV_of_the_valence_band_top_percent": {"O 2p": 59, "Ni 3d": 18, "Cu 3d": 15, "La 5d": 1, "La 4f": 1, "the rest": 5}, "shares_within_0.3_eV_of_the_conduction_band_bottom_percent": {"Cu 3d": 51, "O 2p": 27, "La 5d": 11, "La 4f": 4, "Ni 3d": 2, "the rest": 6}, "shares_of_the_highest_filled_state_percent": {"O 2p": 64, "Ni 3d": 32, "La 4f": 1, "the rest": 3}, "shares_of_the_lowest_empty_state_percent": {"La 5d": 81, "La 4f": 12, "O 2p": 2, "the rest": 5}}, "ground_state": {"method": "r²SCAN+U", "program": "our DFT code", "energy_above_hull_meV_per_atom": 21, "magnetic_order": "antiferromagnetic"}, "notes_on_the_results": {"notes": ["The remaining notes are on the crystal's structure and ground state.", "The electrons with a U may settle in several states, and this is the lowest that a search found in this cell."]}, "run_times": {"this_property": ["Our DFT code, r²SCAN+U single point with density of states (28 atoms, 4×4×4 k-mesh, 576-point k-mesh for the density of states, spin-polarised): 2.8 min on 16 vCPUs (AMD EPYC)."]}}